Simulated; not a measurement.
{"formula": "VBAsO", "space_group": "P4/nmm", "property": "relaxed structure and formation energy", "method": {"name": "r²SCAN", "program": "dft", "known_error": "On magnetic metals in our tests, it missed measured formation enthalpies by 0.08 eV per atom and volumes by 2% on average. Its competing phases and elements may have used any of our builds. Put on one zero, their energies agreed within 0.13 meV per atom in nine of ten, but about one magnetic run in fifty ended in another state."}, "notes": ["A learned potential took the relaxation's first steps, and DFT finished it. No distortion of lower symmetry was looked for, except any that an order of spins or orbitals brings, so the crystal may be unstable against one.", "The hull is built from a list of measured and predicted phases of these elements, in the same method. Most of those were relaxed by a learned potential and then loosely by DFT, which in a few left the potential's cell as it was.", "In our tests the cohesive energies of 22 transition metals missed by 0.4 eV per atom on average, and a compound carries its elements' errors in proportion.", "The states at the Fermi level are averaged over about 0.1 eV.", "Our list of phases has no other structure of this formula, so none was compared.", "r²SCAN can give a metal moments that are too large, or that the real one lacks, and can choose the wrong order."], "caution": "Some of these results are doubtful; see the notes after them.", "structure": {"origin_choice": 2, "cell": {"a": 3.559, "c": 8.649}, "sites": [["V", "2c", 0.25, 0.25, 0.3969], ["B", "2a", 0.75, 0.25, 0], ["As", "2c", 0.25, 0.25, 0.8549], ["O", "2b", 0.75, 0.25, 0.5]], "relaxed_in": "r²SCAN", "before_relaxation": {"source": "a calculated one from the Open Quantum Materials Database", "space_group": "P4/nmm", "origin_choice": 2, "cell": {"a": 3.608, "c": 8.58}, "sites": [["V", "2c", 0.25, 0.25, 0.3928], ["B", "2a", 0.75, 0.25, 0], ["As", "2c", 0.25, 0.25, 0.8543], ["O", "2b", 0.75, 0.25, 0.5]]}}, "values": {"formation_energy_eV_per_atom": -0.569, "energy_above_hull_meV_per_atom": 866, "cohesive_energy_eV_per_atom": 4.71, "band_gap_eV": 0.0, "states_at_fermi_level_per_eV_per_atom": 0.3, "unenhanced_sommerfeld_coefficient_mJ_per_K2_per_mol_of_atoms": 0.71, "density_g_per_cm3": 4.63, "volume_Å3_per_atom": 13.7, "magnetic_order": "antiferromagnetic", "kind_of_order_is_decided_in_this_method": true, "net_moment_μB_per_formula_unit": 0.0, "dimensions_of_bonding": 3, "is_polar": false, "nearest_neighbours_Å": {"V–O": 1.99, "B–As": 2.18}, "neighbours": {"V": "4 O at 1.99 Å [VO₄, all to one side, with angles of 78 and 127°]", "B": "4 As at 2.18 Å", "As": "4 B at 2.18 Å", "O": "4 V at 1.99 Å"}, "shortest_distances_of_other_pairs_Å": {"V–V": 3.08}, "lowest_mixture_of_other_formulas": [{"formula": "B2O3", "space_group": "P3_121", "share_of_atoms": 0.417, "formation_energy_eV_per_atom": -2.544, "structure_is_from": "the Materials Project"}, {"formula": "VAs", "space_group": "Cmcm", "share_of_atoms": 0.375, "formation_energy_eV_per_atom": -0.658, "structure_is_from": "the Materials Project"}, {"formula": "V3B4", "space_group": "P-4m2", "share_of_atoms": 0.146, "formation_energy_eV_per_atom": -0.882, "structure_is_from": "our own calculations"}, {"formula": "As", "share_of_atoms": 0.062}], "energy_above_that_mixture_meV_per_atom": 866}, "notes_on_the_results": {"notes": ["In a separate calculation of its elastic constants at 0 K, a strain lowered the structure's energy, so it came out mechanically unstable. These values are for it undistorted.", "Through its 4 O, V shares edges with 4 V, and corners with 4 V (V–O–V 127°). Through its 4 As, B shares edges with 4 B, and corners with 4 B (B–As–B 110°).", "The strongest bonds, judged by their lengths, form layers, but the longer bonds between those, of which the shortest is V–As at 3.33 Å, add up to enough for the network to count as three-dimensional.", "The formation energy is relative to bcc V, α-rhombohedral B, black As (not its usual form) and O₂ molecules."]}, "run_times": {"relaxation_and_ground_state": ["The learned potential PET-OMat, first guess at the structure, which DFT may not use (8 atoms): 8 s on 4 vCPUs (Intel Xeon).", "r²SCAN single point, 8 runs: from 7 s (8 atoms, 100 k-points, spin-polarised) to 15 s (16 atoms, 144 k-points, spin-polarised, light settings) on 4 vCPUs (AMD EPYC), summing to 86 s.", "r²SCAN single point, 3 runs (spin-polarised, light settings): from 6 s (16 atoms, 150 k-points) to 13 s (32 atoms, 72 k-points) on 16 vCPUs (AMD EPYC), summing to 30 s.", "r²SCAN relaxation, 6 runs (spin-polarised): from 14 s (8 atoms, 300 k-points, 8 steps) to 26 s (16 atoms, 192 k-points, 9 steps) on 16 vCPUs (AMD EPYC), summing to 1.9 min.", "r²SCAN single point with band energies (16 atoms, 392 k-points, bands at 123 k-points, spin-polarised): 24 s on 16 vCPUs (AMD EPYC).", "Together these used 50 vCPU-minutes."]}}